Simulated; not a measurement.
{"formula": "CaLaCrTaO6", "space_group": "Pc", "property": "refractive index and optical absorption", "method": {"name": "r²SCAN+U by independent particles, moved to HSE06's gap, without excitons, local fields, phonons or spin–orbit coupling", "program": "dft", "known_error": "We have no test on magnets, and in our tests on 54 other crystals with direct gaps over 1.2 eV, it missed the refractive index measured below the gap by 3% on average."}, "notes": ["In a magnet one shift for all transitions is crude, and those within an ion's own shell, which colour many such crystals, are missing. r²SCAN+U misplaces the f levels of La, so the transitions from or to them are unreliable.", "The onsets share the error of HSE06's gap. In our tests on 44 magnetic insulators of 3d metals, HSE06 missed the measured gap, mostly an edge of absorption, by 0.7 eV on average, and was usually too wide.", "The remaining notes are on the crystal's structure and ground state.", "In our tests on oxides, the gap in r²SCAN with a U missed measured ones by 0.5 eV on average, and was about as often too wide as too narrow.", "r²SCAN+U can choose the wrong magnetic order, or give one to a crystal that really has none."], "caution": "The crystal's structure or ground state is in some doubt; see the notes after the results.", "values": {"refractive_index_at_long_wavelengths": 2.09, "electronic_permittivity": 4.38, "refractive_index_at_589_nm": 2.16, "refractive_index_at_589_nm_by_polarisation": {"along b": 2.13, "along a": 2.15, "perpendicular to the ab plane": 2.2}, "birefringence_at_long_wavelengths": 0.042, "birefringence_at_589_nm": 0.071, "abbe_number": 19, "onset_of_direct_absorption_at_1_per_μm_eV": 3.05, "onset_above_band_gap_eV": 0.13, "onset_of_direct_absorption_at_10_per_μm_eV": 3.32, "direct_absorption_at_589_nm_per_μm": 0, "efficiency_of_an_ideal_solar_cell_0.5_μm_thick_by_direct_absorption_percent": 4.1}, "structure": {"cell": {"a": 5.443, "b": 5.569, "c": 10.038, "beta": 122.27}, "sites": [["Ca", "2a", 0, 0.2034, 0], ["La", "2a", 0.4506, 0.2894, 0.4918], ["Cr", "2a", 0.2186, 0.2522, 0.7452], ["Ta", "2a", 0.7205, 0.2472, 0.2443], ["O", "2a", 0.0519, 0.0328, 0.2951], ["O", "2a", 0.3879, 0.458, 0.1977], ["O", "2a", 0.4461, 0.0306, 0.683], ["O", "2a", 0.6153, 0.2868, 0.026], ["O", "2a", 0.8431, 0.2063, 0.468], ["O", "2a", 0.9922, 0.4697, 0.8105]], "relaxed_in": "r²SCAN+U (U = 1 eV on Cr)", "starting_structure": "a calculated one from the Materials Project"}, "ground_state": {"method": "r²SCAN+U", "program": "dft", "energy_above_hull_meV_per_atom": 70, "magnetic_order": "antiferromagnetic"}, "notes_on_the_results": {"notes": ["Every transition is moved up by 1.35 eV, which makes the least direct gap 2.94 eV, as in HSE06. The band gap in HSE06 is 2.92 eV, and without phonons nothing is absorbed between the two.", "The transition across r²SCAN+U's least direct gap is forbidden or nearly so: its Kane energy 2|p|²/m is under 0.01 eV. No transition at that point up to 3.0 eV higher has a mean Kane energy of 1 eV.", "Some polarisation reaches 1 per μm at 2.99 eV, and at 3.12 eV all of them do, a spread of 0.12 eV. The first polarisation lies nearly perpendicular to the ab plane and the last at 3° from a, 90° apart.", "Up to 10 eV, the mean ε₂, smoothed by 0.1 eV, has peaks of 1.3 at 3.7 eV, 2.0 at 4.7 eV, 5.9 at 7.5 eV and 5.3 at 9.5 eV.", "Sunlight (AM1.5G) offers 2.3 mA/cm² above the band gap of 2.92 eV, of which a film 500 nm thick on a mirror, with no reflection at its front, absorbs 1.7. With only the radiative loss of a perfect absorber with that gap, a film's efficiency would be 4.1%.", "The remaining notes are on the crystal's structure and ground state.", "The lowest calculated mixture of competing phases rests on the fitted energy of Cr, with which that metal's compounds are usually off by 0.1 eV for each of its atoms, and seldom by over 0.3. Alloys and other metal-rich compounds of Cr are left out in r²SCAN+U, and one of them might lower the mixture."]}, "run_times": {"this_property": ["HSE06 single point with band energies (40 atoms, 18 k-points, bands at 6 k-points, spin-polarised): 1.8 min on 32 vCPUs (AMD EPYC).", "r²SCAN+U single point with independent-particle optics (40 atoms, 80 k-points, 389 bands, k·p interpolation between the k-points, spin-polarised): 5.7 min on 16 vCPUs (AMD EPYC).", "r²SCAN+U single point with independent-particle optics (40 atoms, 80 k-points, 1 k-point for the optics, 164 empty bands, spin-polarised): 4.3 min on 16 vCPUs (AMD EPYC).", "Together these used 3.6 vCPU-hours."]}}